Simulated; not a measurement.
{"formula": "SrCr5Se8", "space_group": "Cm", "property": "orbital make-up of the electronic states", "method": {"name": "r²SCAN, with Löwdin's projections of the states", "program": "our DFT code", "known_error": "In our tests on 61 crystals, our DFT code and VASP agreed within 0.05 eV on a centre and 1 point on a share nine times in ten, but another choice of orbitals often changes a share by 10 to 60% of itself, and typically moves a centre by 0.1 eV, or by 0.3 for an early metal's d and 0.7 for a metal's p."}, "notes": ["Our DFT code projects the states on free atoms' orbitals, made orthogonal by Löwdin's method, and our own script averages over energy, so counts and shares are approximate.", "A shell's centre is the mean energy of the middle 80% of its filled states, over all its element's atoms, and its marks are the means around their 10% and 90% points. Its count includes its share of the bonds, so a formally empty shell has one too.", "Energies are from the Fermi level, and states are counted down to −17 eV. A shell may have gaps between its marks, so its centre is a mean and needn't be a level. Weight in a distant band can pull a mark far out, and the centre too.", "Densities of states are of both spins, and are converged to about 5%, except beside narrow peaks and in dips. Those at the Fermi level are averaged over about 0.1 eV, so beside a steep edge they take in its tail.", "The rest of the states lies in shells that aren't named, such as most elements' outer s, or in no orbital, as between the atoms. Most metals' empty p shells aren't projected on, so their neighbours' counts and shares take in part of that weight.", "The empty d shell of Sr is projected on for the shares, and not for the counts.", "The d shell of Sr is wide enough to take in part of the neighbours' states, so its weight at the Fermi level can be too high.", "These states are calculated without spin–orbit coupling, which would split Se 4p.", "The remaining notes are on the crystal's structure and ground state.", "Without a U, r²SCAN can turn an insulating sulfide or selenide with moments into a metal, as r²SCAN did GaV₄S₈ in our tests, though most such metals had no gap in HSE06 either.", "r²SCAN can give a metal moments that are too large, or that the real one lacks, and can choose the wrong order.", "r²SCAN's large moments on Cr made several metals' volumes over 5% too large in our tests."], "structure": {"cell": {"a": 19.244, "b": 3.746, "c": 8.815, "beta": 107.01}, "sites": [["Sr", "2a", 0, 0, 0], ["Cr", "2a", 0.1212, 0, 0.4781], ["Cr", "2a", 0.1715, 0, 0.8477], ["Cr", "2a", 0.4653, 0, 0.5169], ["Cr", "2a", 0.7628, 0, 0.1884], ["Cr", "2a", 0.812, 0, 0.5618], ["Se", "2a", 0.0411, 0, 0.669], ["Se", "2a", 0.2324, 0, 0.3736], ["Se", "2a", 0.2958, 0, 0.0332], ["Se", "2a", 0.3917, 0, 0.7228], ["Se", "2a", 0.5402, 0, 0.3154], ["Se", "2a", 0.635, 0, 0.0078], ["Se", "2a", 0.7014, 0, 0.6714], ["Se", "2a", 0.8884, 0, 0.373]], "relaxed_in": "r²SCAN", "starting_structure": "a calculated one from the Alexandria database"}, "values": {"filled_shells": {"Cr 3d": {"electrons_per_atom": 4.7, "centre_eV": -2.81, "lower_mark_eV": -5.3, "upper_mark_eV": -1.5}, "Se 4p": {"electrons_per_atom": 4.7, "centre_eV": -3.69, "lower_mark_eV": -5.6, "upper_mark_eV": -1.7}}, "states_at_the_fermi_level_per_eV_per_atom": 0.29, "mean_states_per_eV_per_atom_in_ranges_from_the_fermi_level": {"−1.5 to 0 eV": 0.24, "−0.3 to 0 eV": 0.24, "0 to 0.3 eV": 0.28, "0 to 1.5 eV": 0.5}, "shares_at_the_fermi_level_percent": {"Cr 3d": 57, "Se 4p": 32, "Sr 4d": 2, "the rest": 8}, "states_at_the_fermi_level_per_eV_per_atom_of_its_element": {"Sr 4d": 0.08, "Cr 3d": 0.47, "Se 4p": 0.16}}, "ground_state": {"method": "r²SCAN", "program": "our DFT code", "energy_above_hull_meV_per_atom": 46, "magnetic_order": "ferromagnetic"}, "notes_on_the_results": {"notes": ["Within 1.5 eV of the Fermi level the density of states, per eV and atom and averaged over about 0.1 eV, is highest (0.87) at +1.45 eV. Unaveraged, it is under 0.002, as in a gap or a very light band, from about −0.58 to −0.28 eV.", "The remaining notes are on the crystal's structure and ground state.", "The ground state's Fermi level lies about 0.2 eV above a gap of about 0.3 eV, with 1 electron between them for every 14 atoms."]}, "run_times": {"this_property": ["Our DFT code, r²SCAN single point with density of states, 2 runs (14 atoms, 500 k-points, 2,592-point k-mesh for the density of states, spin-polarised): 7.5 to 20 min each on 16 vCPUs.", "Of these, the runs added for the analysis of the shells (methods run: r²SCAN) used 5.3 vCPU-hours.", "Of these, the runs added for the analysis of the Fermi level (methods run: r²SCAN) used 2.0 vCPU-hours.", "A calculation may also rest on runs that weren't added for it."]}}